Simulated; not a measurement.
{"formula": "KAc(NH2)4", "space_group": "C2/c", "property": "relaxed structure and formation energy", "method": {"name": "r²SCAN", "program": "dft", "known_error": "On compounds other than oxides and halides in our tests, it missed measured formation enthalpies by 0.06 eV per atom and volumes by 1.6% on average."}, "notes": ["A learned potential took the relaxation's first steps, and DFT finished it. No distortion of lower symmetry was looked for, except any that an order of spins or orbitals brings, so the crystal may be unstable against one.", "The values with spin–orbit coupling rest on a further run, with no atom moved. All the others leave it out.", "The hull is built from a list of measured and predicted phases of these elements, in the same method. Most of those were relaxed by a learned potential and then loosely by DFT, which in a few left the potential's cell as it was.", "The formation energy leaves out zero-point energy, which matters with so much hydrogen, and in our tests those of compounds rich in N–H bonds lay 0.06 to 0.19 eV per atom below their measured enthalpies.", "A label such as N1 counts that element's sites, in the structure's order.", "The formation energy is relative to bcc K, fcc Ac, N₂ molecules and H₂ molecules.", "Our list of phases has no other structure of this formula, so none was compared.", "Actinium has no stable isotope, so this crystal is radioactive.", "The gap in r²SCAN is typically 20 to 30% too narrow, by our tests."], "values": {"formation_energy_eV_per_atom": -0.57, "energy_above_hull_meV_per_atom": 0, "cohesive_energy_eV_per_atom": 3.59, "band_gap_eV": 2.86, "gap_is_direct": false, "least_direct_gap_eV": 2.9, "density_g_per_cm3": 3.05, "volume_Å3_per_atom": 12.84, "magnetic_order": "none", "formation_energy_with_spin_orbit_eV_per_atom": -0.57, "band_gap_with_spin_orbit_eV": 2.83, "least_direct_gap_with_spin_orbit_eV": 2.86, "dimensions_of_bonding": 3, "is_polar": false, "nearest_neighbours_Å": {"N–H": 1.02, "Ac–N": 2.58, "K–N": 2.88}, "neighbours": {"K": "6 N (2 at 2.88, 2 at 2.92 and 2 at 3.19 Å) [KN₆ octahedron, uneven bonds, angles 77 to 103°]", "Ac": "6 N (2 at 2.58, 2 at 2.64 and 2 at 2.79 Å) [AcN₆ octahedron, angles 80 to 97°]", "N1": "2 H at 1.02 Å (102° apart), 1 Ac at 2.58 Å and 2 K at 2.88 and 2.92 Å", "N2": "2 H at 1.02 Å (104° apart), 2 Ac at 2.64 and 2.79 Å (Ac–N–Ac 98°) and 1 K at 3.19 Å", "H1 and H4": "1 N at 1.02 Å, facing 1 N at 2.88 Å (N–H···N 161 to 177°, beyond van der Waals contact)", "H2 and H3": "1 N at 1.02 Å"}, "shortest_distances_of_other_pairs_Å": {"K–K": 3.92}, "lowest_mixture_of_other_formulas": [{"formula": "K(NH3)2NH2", "space_group": "C222_1", "share_of_atoms": 0.857, "formation_energy_eV_per_atom": -0.374, "structure_is_from": "the Materials Project"}, {"formula": "AcN", "space_group": "P6_3mc", "share_of_atoms": 0.143, "formation_energy_eV_per_atom": -1.291, "structure_is_from": "the Materials Project"}], "energy_above_that_mixture_meV_per_atom": -65}, "structure": {"cell": {"a": 7.516, "b": 17.43, "c": 6.501, "beta": 122.41}, "sites": [["K", "4e", 0, 0.1943, 0.25], ["Ac", "4e", 0, 0.4283, 0.25], ["N", "8f", 0.2343, 0.3244, 0.2289], ["N", "8f", 0.2264, 0.4491, 0.7259], ["H", "8f", 0.1125, 0.1691, 0.7201], ["H", "8f", 0.1259, 0.0279, 0.1894], ["H", "8f", 0.1677, 0.2999, 0.0602], ["H", "8f", 0.2298, 0.4144, 0.8549]], "relaxed_in": "r²SCAN", "before_relaxation": {"source": "a guess, made by putting other elements into another crystal's structure, and relaxing or resizing it with learned potentials", "space_group": "C2/c", "cell": {"a": 7.574, "b": 17.462, "c": 6.24, "beta": 119.98}, "sites": [["K", "4e", 0, 0.1954, 0.25], ["Ac", "4e", 0, 0.4287, 0.25], ["N", "8f", 0.2224, 0.3254, 0.202], ["N", "8f", 0.2216, 0.4511, 0.7271], ["H", "8f", 0.1276, 0.1652, 0.7411], ["H", "8f", 0.1362, 0.0252, 0.1967], ["H", "8f", 0.1693, 0.2978, 0.0364], ["H", "8f", 0.2226, 0.4175, 0.8625]]}}, "notes_on_the_results": {"notes": ["Through its 6 N, Ac shares edges with 2 Ac. That count leaves out K.", "No moments survive from a start with parallel spins.", "The band gap is indirect, from the zone-boundary point k = (0, 1, 0) to Γ. The least direct gap lies at Γ. Here k is in the reciprocal axes of the conventional cell."]}, "run_times": {"relaxation_and_ground_state": ["The learned potential PET-MAD, first guess at the structure, which DFT may not use (28 atoms): 14 s on 4 vCPUs (AMD EPYC).", "r²SCAN single point, 2 runs (28 atoms): 11 s (120 k-points) and 25 s (36 k-points, spin-polarised) on 16 vCPUs (Intel Xeon).", "r²SCAN single point (28 atoms, 20 k-points): 18 s on 4 vCPUs (Intel Xeon).", "r²SCAN relaxation (28 atoms, 36 k-points, 12 steps): 64 s on 16 vCPUs (AMD EPYC).", "r²SCAN single point with band energies (28 atoms, 24 k-points, bands at 82 k-points): 23 s on 16 vCPUs (Intel Xeon).", "r²SCAN single point with band energies (28 atoms, 24 k-points, bands at 10 k-points): 26 s on 4 vCPUs (Intel Xeon).", "r²SCAN+SOC single point with band energies (28 atoms, 20 k-points, bands at 11 k-points): 27 s on 16 vCPUs (AMD EPYC).", "Together these used 44 vCPU-minutes."]}}